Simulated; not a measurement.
{"formula": "LaMgGa2Al2", "space_group": "P-3m1", "property": "orbital make-up of the electronic states", "method": {"name": "r²SCAN, with Löwdin's projections of the states", "program": "our DFT code", "known_error": "In our tests on 61 crystals, our DFT code and VASP agreed within 0.05 eV on a centre and 1 point on a share nine times in ten, but another choice of orbitals often changes a share by 10 to 60% of itself, and typically moves a centre by 0.1 eV, or by 0.3 for an early metal's d and 0.7 for a metal's p."}, "notes": ["Our DFT code projects the states on free atoms' orbitals, made orthogonal by Löwdin's method, and our own script averages over energy, so counts and shares are approximate.", "A shell's centre is the mean energy of the middle 80% of its filled states, over all its element's atoms, and its marks are the means around their 10% and 90% points. Its count includes its share of the bonds, so a formally empty shell has one too.", "Energies are from the Fermi level, and states are counted down to −12 eV, or −17 for La 5d, Ga 4s, Ga 4p and Al 3p. A shell may have gaps between its marks, so its centre is a mean and needn't be a level. Weight in a distant band can pull a mark far out, and the centre too.", "Densities of states are of both spins, and are converged to about 5%, except beside narrow peaks and in dips. Those at the Fermi level are averaged over about 0.1 eV, so beside a steep edge they take in its tail.", "The rest of the states lies in shells that aren't named, such as most elements' outer s, or in no orbital, as between the atoms. Most metals' empty p shells aren't projected on, so their neighbours' counts and shares take in part of that weight.", "The d shell of La is wide enough to take in part of the neighbours' states, so its weight in the filled states and at the Fermi level can be too high.", "The f shell of La is empty in the free atom, so its count is mixed in from other states, and its weight in the filled states and at the Fermi level depends much on the projection."], "values": {"filled_shells": {"La 5d": {"electrons_per_atom": 2.4, "centre_eV": -2.08, "lower_mark_eV": -6.0, "upper_mark_eV": -0.4}, "La 4f": {"electrons_per_atom": 0.1, "centre_eV": -1.48, "lower_mark_eV": -4.4, "upper_mark_eV": -0.3}, "Ga 4s": {"electrons_per_atom": 1.1, "centre_eV": -6.57, "lower_mark_eV": -9.1, "upper_mark_eV": -2.2}, "Ga 4p": {"electrons_per_atom": 2.4, "centre_eV": -2.93, "lower_mark_eV": -6.5, "upper_mark_eV": -0.7}, "Al 3p": {"electrons_per_atom": 2.1, "centre_eV": -3.41, "lower_mark_eV": -7.9, "upper_mark_eV": -0.8}}, "states_at_the_fermi_level_per_eV_per_atom": 0.32, "mean_states_per_eV_per_atom_in_ranges_from_the_fermi_level": {"−1.5 to 0 eV": 0.42, "−0.3 to 0 eV": 0.35, "0 to 0.3 eV": 0.3, "0 to 1.5 eV": 0.45}, "shares_at_the_fermi_level_percent": {"La 5d": 26, "Ga 4p": 23, "Al 3p": 21, "Ga 4s": 6, "La 4f": 3, "the rest": 20}, "states_at_the_fermi_level_per_eV_per_atom_of_its_element": {"La 5d": 0.5, "La 4f": 0.053, "Ga 4s": 0.061, "Ga 4p": 0.22, "Al 3p": 0.2}}, "structure": {"cell": {"a": 4.529, "c": 6.978}, "sites": [["La", "1a", 0, 0, 0], ["Mg", "1b", 0, 0, 0.5], ["Ga", "2d", "1/3", "2/3", 0.2856], ["Al", "2d", "1/3", "2/3", 0.6905]], "relaxed_in": "r²SCAN", "starting_structure": "a calculated one from the Alexandria database"}, "ground_state": {"method": "r²SCAN", "program": "our DFT code", "energy_above_hull_meV_per_atom": 30, "magnetic_order": "none"}, "notes_on_the_results": {"notes": ["Within 1.5 eV of the Fermi level the density of states, per eV and atom and averaged over about 0.1 eV, is highest (0.61) at +0.85 eV. Within 1.5 eV of the Fermi level it is lowest (0.26) at +0.35 eV."]}, "run_times": {"this_property": ["Our DFT code, r²SCAN single point with density of states (6 atoms, 405 k-points, 2,890-point k-mesh for the density of states): 10 s on 16 vCPUs (AMD EPYC)."]}}